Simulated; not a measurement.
{"formula": "Al2GeO4F2", "space_group": "Pnma", "property": "point defect", "of": {"defect": "Al vacancy"}, "method": {"name": "HSE06 supercell at one k-point, with the atoms held where r²SCAN left them after a search in PBEsol, and corrected for its size", "program": "VASP 6.6.1, with our DFT code for the band gap and the permittivities, and pydefect 0.10.1 for the correction", "known_error": "This sort of defect wasn't checked systematically, but donors' levels deeper than 0.1 eV were 0.3 eV from measured ones on average, and anion vacancies' 0.5 eV; it binds localised holes less deeply than our study in r²SCAN, by up to 2 eV in the widest gaps."}, "notes": ["Charges from +3 to −3 were calculated, in a supercell of 72 atoms whose images lie 9.5 Å apart. There, at one mean-value k-point, away from Γ, VASP relaxed 68 defect structures with PBEsol, and then, with r²SCAN, the best at each charge that the defect held. A relaxation stops, often at its first step in the second functional, once it is predicted to gain under 4 meV more in the first or 8 meV in the second, and that gain is counted. One that runs out of steps may have up to 50 meV left. The size correction (after Kumagai and Oba) uses a static permittivity of 6.6 to 7.0 by axis.", "At a charge of −1 or above, the vacancy's holes can bond the anions around it in many ways. So further starting structures brought those anions together, or moved one towards the empty site. The most promising new structures, if any, were also relaxed in r²SCAN, and count where it finds them clearly lower. A still lower one isn't ruled out.", "Only the nearest neighbours are listed, so longer bonds may be left out.", "The remaining notes are on the crystal's structure and ground state.", "The gap in r²SCAN is typically 20 to 30% too narrow, by our tests."], "caution": "Some of these results are doubtful; see the notes after them.", "structure": {"cell": {"a": 8.988, "b": 8.529, "c": 4.758}, "sites": [["Al", "8d", 0.131, 0.082, 0.093], ["Ge", "4c", 0.4399, 0.25, 0.9003], ["O", "4c", 0.0345, 0.25, 0.2786], ["O", "4c", 0.2462, 0.25, 0.9563], ["O", "8d", 0.0088, 0.5838, 0.2063], ["F", "8d", 0.249, 0.5534, 0.8959]], "relaxed_in": "r²SCAN", "starting_structure": "a measured one from the Crystallography Open Database"}, "values": {"host_band_gap_eV": 6.47, "stable_charges": null, "transition_levels": [{"charges": "+1/-2", "above_valence_band_eV": null, "below_conduction_band_eV": null}, {"charges": "-2/-3", "above_valence_band_eV": 3.02, "below_conduction_band_eV": 3.45}]}, "ground_state": {"method": "r²SCAN", "program": "our DFT code", "energy_above_hull_meV_per_atom": 0, "magnetic_order": "none"}, "notes_on_the_results": {"notes": ["VASP then ran HSE06 on three of the defect's structures and on the perfect cell, with the atoms held. Those are the states that were stable in r²SCAN or might become so, and the hybrid hasn't tested any other charge. The valence-band top is the perfect cell's highest level, moved by r²SCAN's step from its k-point to the true top, and the gap of 6.5 eV is HSE06's by our DFT code.", "As the Fermi level rises through the gap, the defect's charge seems to go from +1 to −2, then −3. (+1/−2) isn't settled: at a charge of 0, a further hole may well be held like the one before it, but this method can't show by how much. The charge of +1 may not be stable at all, since the state at a charge of −1 may lie lower. (−2/−3) lies 3.02 eV above the valence-band top and 3.45 eV below the conduction-band bottom.", "Counting from the valence-band top, the study from r²SCAN's energies, in the same gap, has (+1/−2) unsettled at 1.41 eV; (−2/−3) at 3.93 eV. That study's energy at a charge of −2 isn't plain r²SCAN's, whose self-interaction tends to spread a carrier. The trapped hole's energy is taken from its orbital, as calculated in the same structure without that carrier. Not all of that study's levels are settled.", "At a charge of −3, its 2 nearest F (at first 1.82 Å away) move about 0.15 Å outwards, and its 4 nearest O (at first 1.87 to 1.90 Å away) move about 0.2 Å outwards. At a charge of −2, with one unpaired electron and 82% of the atoms' spin on one O, its 2 nearest F (at first 1.82 Å away) move about 0.15 Å outwards, and its 4 nearest O (at first 1.87 to 1.90 Å away) move about 0.2 Å outwards. At a charge of +1, one O atom nearby moves 1.8 Å, into the empty site, and then has 2 O at 1.46 to 1.52 Å.", "At a charge of +1, HSE06 leaves a force of 1.2 eV/Å, net of any in the perfect cell, on an atom, so that state might gain up to some tenths of an eV by relaxing. With self-interaction taken out, the study in r²SCAN traps a hole 3.93 eV from the valence-band top, at a charge of −2. Methods can differ by half an eV or more on such a carrier, even on one structure.", "These further numbers aren't settled. By HSE06's own states, at +1, −2 and −3, (+1/−2) lies 1.74 eV above the valence-band top.", "HSE06 often makes so wide a gap too narrow, by a few tenths of an eV or, in the widest, by over 2 eV, so levels may lie further from one edge or both than is given, and one just inside the true gap may be missed."]}, "run_times": {"this_property": ["Our DFT code, r²SCAN single point (36 atoms, 24 k-points): 13 s on 4 vCPUs (AMD EPYC).", "Our DFT code, HSE06 single point (36 atoms, 16 k-points): 64 s on 16 vCPUs (AMD EPYC).", "Our DFT code, r²SCAN single point with band energies (36 atoms, 54 k-points, bands at 4 k-points): 11 s on 16 vCPUs (AMD EPYC).", "Our DFT code, r²SCAN DFPT Γ-point phonons, permittivity and Born charges with their ground state (36 atoms, 24 k-points, further k-points of its own for the field's response): 81 s on 16 vCPUs (AMD EPYC).", "pydefect, finite-size charge corrections, 82 runs: 2 to 3 s each on 4 vCPUs, summing to 2.9 min.", "Its runs, timed or not, include those on the perfect crystal, and the semilocal search for the defect's structures."]}}